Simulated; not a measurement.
{"formula": "LiBaB9O15", "space_group": "R-3c", "property": "relaxed structure and ground state", "method": {"name": "r²SCAN0", "program": "dft", "in_general": "The crystal is relaxed with density functional theory in a plane-wave PAW code, using r²SCAN0, a hybrid of r²SCAN with a quarter of exact exchange, with spin. DFT starts from a learned potential's guess (PET-MAD or PET-OMat) where that lies near the starting structure, and from the starting structure too where the guess goes far. A few collinear magnetic orders are tried wherever a moment survives, and the relaxation keeps the starting symmetry unless such an order lowers it. All this is at 0 K, for perfectly ordered crystals, without zero-point energy, spin–orbit coupling, a Hubbard U or long-range dispersion forces. Here r²SCAN relaxes each crystal first and searches its magnetic orders. r²SCAN0 then relaxes it again on a coarser k-mesh, and its energy is corrected to the usual mesh by the change that r²SCAN shows between the two. In HSE06, where we tested it, that leaves an error of about 2 meV per atom in an insulator, and up to 20 in a metal. Where both functionals give a crystal no moments and a gap of over 0.15 eV, and r²SCAN shows that the coarser mesh displaces its structure, that is corrected in the same way."}, "structure": {"cell": {"a": 10.964, "c": 16.993}, "sites": [["Li", "6a", 0, 0, 0.25], ["Ba", "6b", 0, 0, 0], ["B", "18e", 0.4312, 0, 0.25], ["B", "36f", 0.0651, 0.269, 0.1889], ["O", "18e", 0.1729, 0, 0.25], ["O", "36f", 0.0156, 0.2685, 0.972], ["O", "36f", 0.1051, 0.5505, 0.7936]], "relaxed_in": "r²SCAN0", "starting_structure": "a measured one from the Crystallography Open Database", "before_relaxation": {"space_group": "R-3c", "cell": {"a": 10.964, "c": 17.033}, "sites": [["Li", "6a", 0, 0, 0.25], ["Ba", "6b", 0, 0, 0], ["B", "18e", 0.4306, 0, 0.25], ["B", "36f", 0.0646, 0.268, 0.1887], ["O", "18e", 0.1716, 0, 0.25], ["O", "36f", 0.016, 0.2688, 0.9725], ["O", "36f", 0.1067, 0.5514, 0.7933]]}}, "values": {"volume_Å3_per_atom": 11.34, "density_g_per_cm3": 2.71, "formation_energy_eV_per_atom": -2.763, "band_gap_eV": 8.45, "least_direct_gap_eV": 8.45, "magnetic_order": "none"}, "measured": ["The calculation began from the structure of COD 4336051 (Wu et al., Inorganic Chemistry, 2013, doi:10.1021/ic4015465)."], "notes_on_the_results": {"notes": ["Relaxed LiBaB₉O₁₅: space group R-3c, 52 atoms in the primitive cell, 11.34 Å³ per atom, 2.71 g/cm³", "Neighbours: Li has 3 O at 1.90 Å [LiO₃ trigonal plane]. Ba has 12 O (6 at 2.90 and 6 at 3.06 Å). B1 has 4 O (2 at 1.45 and 2 at 1.47 Å). B2 has 3 O (2 at 1.34 and 1 at 1.39 Å). O1 has 2 B at 1.39 Å (120° apart) and 1 Li at 1.90 Å. O2 and O3 have 2 B at 1.34 to 1.47 Å (119 to 123° apart) and 1 Ba at 2.90 to 3.06 Å.", "Formation energy: −2.763 eV per atom, from bcc Li (space group Im-3m), bcc Ba (space group Im-3m), α-rhombohedral B (space group R-3m) and O₂ molecules.", "Magnetism: no moments.", "r²SCAN had relaxed the crystal to 11.50 Å³ per atom.", "Band gap (r²SCAN0): 8.45 eV, direct, at Γ. On this structure r²SCAN's gap is 6.26 eV, and direct."]}, "run_times": {"this_calculation": ["The learned potential PET-MAD, first guess at the structure, which DFT may not use (52 atoms): 15 s on 4 vCPUs (AMD EPYC).", "r²SCAN single point, 3 runs (52 atoms): from 9 s (80 k-points) to 20 s (3×3×3 k-mesh, spin-polarised) on 16 vCPUs, summing to 39 s.", "r²SCAN single point (52 atoms, 9 k-points): 9 s on 4 vCPUs (AMD EPYC).", "r²SCAN relaxation (52 atoms, 3×3×3 k-mesh, 5 steps): 10 s on 16 vCPUs (AMD EPYC).", "r²SCAN0 relaxation (52 atoms, 9 k-points, 6 steps): 53 s on 16 vCPUs (AMD EPYC).", "r²SCAN single point with band energies, 2 runs (52 atoms, 3×3×3 k-mesh): 6 s (bands at 3 k-points) and 11 s (bands at 27 k-points) on 16 vCPUs (AMD EPYC).", "r²SCAN0 single point with band energies (52 atoms, 3×3×3 k-mesh, bands at 1 k-point): 77 s on 16 vCPUs (AMD EPYC).", "Together these used 54 vCPU-minutes."]}}